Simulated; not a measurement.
{"formula": "Cu2HgSnSe3S", "space_group": "Cm", "property": "point defect", "of": {"defect": "Cu vacancy"}, "method": {"name": "HSE06 supercell at one k-point, with the atoms held where r²SCAN left them after a search in PBEsol, and corrected for its size", "program": "VASP 6.6.1, with our DFT code for the band gap and the permittivities, and pydefect 0.10.1 for the correction", "known_error": "This sort of defect wasn't checked systematically, but donors' levels deeper than 0.1 eV were 0.3 eV from measured ones on average, and anion vacancies' 0.5 eV; those tests had no host whose gap r²SCAN closes."}, "notes": ["A shallow level's depth isn't the hybrid's own, since the model takes its mass and permittivity from the study in r²SCAN.", "The remaining notes are on the crystal's structure and ground state.", "r²SCAN puts Cu's and Ag's filled d levels too high, so such a compound's gap is typically 0.6 to 1.1 eV too narrow, and can close."], "caution": "Some of these results are doubtful; see the notes after them.", "structure": {"cell": {"a": 8.185, "b": 8.199, "c": 6.979, "beta": 125.59}, "sites": [["Cu", "4b", 0, 0.2354, 0], ["Hg", "2a", 0.4898, 0, 0.4815], ["Sn", "2a", 0.9987, 0, 0.4839], ["Se", "2a", 0.611, 0, 0.1987], ["Se", "4b", 0.1371, 0.2431, 0.7715], ["S", "2a", 0.0982, 0, 0.2107]], "relaxed_in": "r²SCAN", "starting_structure": "a calculated one from the Open Quantum Materials Database"}, "values": {"host_band_gap_eV": 0.41, "stable_charges": [0, -1], "transition_levels": [{"charges": "0/-1", "above_valence_band_eV": 0.07, "below_conduction_band_eV": 0.34, "kind": "shallow acceptor"}]}, "ground_state": {"method": "r²SCAN", "program": "our DFT code", "energy_above_hull_meV_per_atom": 11, "magnetic_order": "none"}, "notes_on_the_results": {"notes": ["Charges from +1 to −1 were calculated, in a supercell of 48 atoms whose images lie 10.8 Å apart. There, at one mean-value k-point, away from Γ, VASP relaxed six defect structures with PBEsol, and then, with r²SCAN, the best at each charge that the defect held. A relaxation stops, often at its first step in the second functional, once it is predicted to gain under 4 meV more in the first or 8 meV in the second, and that gain is counted. One that runs out of steps may have up to 50 meV left. The size correction (after Kumagai and Oba) uses a static permittivity of 16.1 to 18.6 by axis, from our DFT code's perturbation theory with r²SCAN. That functional gives this crystal next to no gap, so the permittivity is a rough one, from a coarse k-mesh that avoids the points of high symmetry.", "VASP then ran HSE06 on two of the defect's structures and on the perfect cell, with the atoms held. Those are the states that were stable in r²SCAN or might become so, and the hybrid hasn't tested any other charge. The valence-band top is the perfect cell's highest level, moved by r²SCAN's step from its k-point to the true top, and the gap of 0.4 eV is HSE06's by our DFT code. Spin–orbit coupling is left out, and may narrow that gap by up to a few tenths of an eV.", "As the Fermi level rises through the gap, the defect's charge goes from 0 to −1. (0/−1) is shallow: no deeper state of its hole was found, and a hydrogen-like model with a calculated band mass of 1.6 free-electron masses binds it by roughly 0.071 eV. No positive state was found to be stable in the gap.", "Counting from the valence-band top, the study from r²SCAN's energies, in the same gap, has (0/−1) shallow, about 0.071 eV from the valence-band top by a hydrogen-like model.", "At a charge of −1, its nearest S (at first 2.27 Å away) moves about 0.05 Å outwards, and its 3 nearest Se (at first 2.43 Å away) move about 0.1 Å inwards.", "In HSE06 some of the charge is in a band at a charge of 0, so that state is left out.", "These further numbers aren't settled. A state at a charge of 0 isn't counted, since some of the charge is in a band. If it is counted, then by HSE06's own states, at 0 and −1, (0/−1) lies 0.07 eV above the valence-band top. The energy of so spread a hole depends on the cell. At its one k-point, the perfect crystal's highest filled level lies 0.13 eV below the valence-band top, and the hole gains up to 0.11 eV by exchange with itself.", "With so narrow a gap in r²SCAN the bands are far from parabolic, so the band mass is rough, and so is a shallow level's depth.", "In r²SCAN the crystal's bands meet or nearly do, so its step to the valence-band top is rough."]}, "run_times": {"this_property": ["Our DFT code, r²SCAN single point (8 atoms, 60 k-points): 9 s on 4 vCPUs (Intel Xeon 6975P-C).", "Our DFT code, HSE06 single point with band energies, 2 runs (8 atoms, 75 k-points): 86 s (bands at 5 k-points) and 2.2 min (bands at 3 k-points) on 16 vCPUs (AMD EPYC).", "Our DFT code, HSE06 single point (8 atoms, 75 k-points): 80 s on 16 vCPUs (AMD EPYC).", "Our DFT code, r²SCAN single point with band energies (8 atoms, 100 k-points, bands at 4 k-points): 17 s on 4 vCPUs (Intel Xeon 6975P-C).", "Our DFT code, r²SCAN DFPT permittivity and Born charges with their ground state (8 atoms, 45 k-points): 6.6 min on 4 vCPUs (AMD EPYC 9R45).", "Our DFT code, r²SCAN DFPT Γ-point phonons with their ground state (8 atoms, 45 k-points): 35 min on 4 vCPUs (AMD EPYC 9R45).", "pydefect, finite-size charge corrections, 6 runs: 2 to 3 s each on 4 vCPUs, summing to 14 s.", "Its runs, timed or not, include those on the perfect crystal, and the semilocal search for the defect's structures."]}}